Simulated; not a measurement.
{"material": "P6₃/mmc Sm(0001) on P6₃/mcm Mn₅Ge₃(0001)", "family": "joints between two conductors", "design": {"substrate": "Mn5Ge3", "film": "Sm", "fit": 1}, "method": "One abrupt interface between two stoichiometric slabs in vacuum, at 0 K, with the film strained to the substrate. Indices are on the axes of each space group's standard setting. Each crystal was relaxed beforehand in r²SCAN+rVV10 in VASP. The learned potential PET-MAD ranked its faces and endings, and with D3 chose the arrangement, and but for magnetic metals and some other magnets set the film's thinning and inner displacements and each slab's far face, which DFT holds as they are. r²SCAN+rVV10 in our DFT code (PAW, 480 eV, dipole correction) relaxed up to 6 Å on each side of the interface, and the same atoms of each slab alone, for up to three pairs of endings. The values are those of the pair with the highest work of separation less the cost of its two cuts, which is the potential's less what the bare slabs gain in DFT.", "check_against_measurements": {"summary": "The works were compared with published values for 30 pairs. The 6 pairs of solid elements, whose values rest on estimated surface energies, were 0.27 J/m² off (root mean square), but the 24 of a metal on a carbide, nitride or boride, mostly measured as liquid drops and then raised by 28% (the median by which the solid metals' calculated surface energies exceed their liquids' measured surface tensions), were 1.3 J/m² too high on average, and their differences hardly beat predicting none (1.15 against 1.26 J/m²). The work functions of 41 faces, nearly all of elements, were 0.31 eV off, and 0.11 eV too low on average. Works between other compounds, and the distance, are unchecked. About a fifth of the library was added after this comparison: most of its magnets, ordered alloys and semimetals, every crystal of over 24 atoms, and those with Pr, Nd or a noble gas.", "properties": {"work of separation": {"bar": "missed, with an error in a change of 1.18 J/m², against a bar of 0.45 and 1.44 for predicting no change", "least_change_taken_as_resolved": "1.45 J/m²"}, "contact potential": {"bar": "missed, with an error in a change of 0.41 eV, against a bar of 0.30 and 0.82 for predicting no change", "least_change_taken_as_resolved": "0.45 eV"}}}, "known_limit": "Where our DFT code holds a lanthanide's 4f shell in the core, it uses pslibrary's PAW files with an added f projector. That projector was set by agreement with VASP, so a repeat in VASP isn't wholly independent.", "warnings": ["r²SCAN often makes a magnetic metal's moments too large, as it may Mn₅Ge₃'s.", "The 4f electrons of Sm are held in the core, as for a trivalent atom, by pslibrary's PAW files with an added f projector that was set by agreement with VASP.", "Nothing tests how far the two crystals would react in time, or whether this interface could be grown. Other faces, endings or oxygen contents can give very different values."], "substrate": {"formula": "Mn5Ge3", "space_group": "P6_3/mcm", "lattice_lengths_A": [7.166, 7.166, 4.981], "face": "(0001)", "cells_in_the_ending": 1, "outer_planes_before_relaxing": "Mn₂, Mn₃Ge₃ at 1.2 Å, Mn₂ at 2.5 Å", "on_the_relaxed_bare_face": "each element's outermost atom lies at a depth of 0.0 Å for Mn and 1.1 Å for Ge", "bare_work_function_eV": 3.72}, "film": {"formula": "Sm", "space_group": "P6_3/mmc", "lattice_lengths_A": [3.631, 3.631, 11.685], "face": "(0001)", "cells_in_the_ending": 1, "outer_planes_before_relaxing": "Sm, Sm at 2.9 Å", "note": "The lattice lengths are the unstrained crystal's, and the bare levels the strained film's.", "bare_work_function_eV": 3.4}, "fit": "4 cells of Sm(0001) on 1 of Mn₅Ge₃(0001), with [2-1-10] along [11-20], in 44.5 Å² and 56 atoms; the film is strained by −1.3% and −1.3% in the plane and +0.9% along its normal", "values": {"work_of_separation_J_per_m2": 2.63, "shortest_distance_across_A": 2.86, "contact_potential_eV": -0.32}, "standard_errors": {"work_of_separation_J_per_m2": 0.01, "contact_potential_eV": 0.2, "shortest_distance_across_A": 0.05}, "definitions": {"work_of_separation_J_per_m2": "The energy to part the interface into two relaxed slabs, with the film still strained.", "shortest_distance_across_A": "The shortest distance between an atom of the substrate and one of the film.", "contact_potential_eV": "The film's work function less the substrate's, on the bare faces that join.", "standard_errors": "Rough allowances for tied endings, a field in a slab, charge in r²SCAN's bands or a semimetal's gap on the k-mesh. They aren't statistical, and leave out the method's own error."}, "search": ["the learned potential PET-MAD, with D3's dispersion, relaxed 32 placings of 3 pairs of endings, and has a work of separation of 3.07 J/m² for this one", "Mn₅Ge₃ ends, before relaxing and in one cell of its face, in Mn₂, Mn₃Ge₃ at 1.2 Å, Mn₂ at 2.5 Å", "Sm ends, before relaxing and in one cell of its face, in Sm, Sm at 2.9 Å", "the potential has no spin, and was given V in place of Mn and Y in place of Sm", "in the search, magnetic Mn₅Ge₃ kept its bulk's structure throughout"], "other_endings": ["in the same DFT with Mn₅Ge₃ ending in Mn, Mn₃Ge₃ at 1.2 Å, Mn₂ at 2.5 Å (the cut goes through a plane of Mn₂, and leaves it partly filled, with Mn), which ranks 0.01 J/m² behind: contact potential −0.71 eV and work of separation 2.62 J/m², with a bare work function of 4.11 eV for Mn₅Ge₃ and Sm–Mn nearest across (its joined cell's furthest atom, of Sm, moved 0.59 Å)", "another pair of endings ties with the first, in this ranking or in the potential's alone, so its values could have come first", "1 more pair of endings gave no result in DFT"], "bonding": "shortest distance across 2.86 Å (Sm–Mn, the film's atom first); contacts within 1.17 times their covalent radii and 0.7 Å of both atoms' shortest: Sm–Mn 20.2 per nm² at 2.86–3.35 Å, Sm–Ge 9.0 per nm² at 3.25–3.37 Å", "magnetism": ["bulk Mn₅Ge₃ is ferromagnetic, with 2.8 to 3.5 µB on Mn and 15.3 µB for each formula unit, which came lowest from 7 collinear starts in VASP's r²SCAN before it was relaxed, by 80 meV for each magnetic atom; longer and non-collinear orders weren't tried, and the real crystal's may differ", "in our DFT code's spheres, which differ from VASP's, its magnetic atoms nearest the interface have 3.2 µB on Mn, against 3.9 µB on Mn at the bare face; inside the slab they have 3.4 µB on Mn", "with spins started as in the bulk, the joined cell has 82.1 µB, and its parts 84.0"], "moments_of_the_structures_atoms_bohr_magnetons": [3.74, 3.74, 3.74, -0.19, -0.19, -0.19, 3.13, 3.13, 3.43, 3.43, 3.43, -0.16, -0.16, -0.16, 2.65, 2.66, 3.41, 3.4, 3.4, -0.18, -0.18, -0.17, 2.71, 2.71, 3.47, 3.47, 3.47, -0.18, -0.18, -0.17, 2.91, 2.95, 3.49, 3.42, 3.4, -0.14, -0.15, -0.15, 3.23, 3.18, -0.06, 0.02, 0.09, -0.05, 0.21, 0.02, 0.1, -0.07, 0.21, 0.01, 0.17, -0.06, 0.21, 0.08, 0.05, -0.16], "structure": {"cell_A": [[7.166, 0.0, 0.0], [-3.583, 6.206, 0.0], [0.0, 0.0, 35.84]], "symbols": "Mn Mn Mn Ge Ge Ge Mn Mn Mn Mn Mn Ge Ge Ge Mn Mn Mn Mn Mn Ge Ge Ge Mn Mn Mn Mn Mn Ge Ge Ge Mn Mn Mn Mn Mn Ge Ge Ge Mn Mn Sm Sm Sm Sm Sm Sm Sm Sm Sm Sm Sm Sm Sm Sm Sm Sm", "substrate_atoms": 40, "positions_from_the_learned_potential_A": [[4.45, 4.71, 7.06], [5.44, -0.0, 7.06], [0.86, 1.5, 7.06], [5.75, 2.45, 7.06], [2.83, 0.0, 7.06], [2.17, 3.76, 7.06], [0.0, 4.14, 8.31], [3.58, 2.07, 8.31], [6.3, 1.5, 9.55], [1.73, 0.0, 9.55], [2.72, 4.71, 9.55], [5.0, 3.76, 9.55], [4.34, -0.0, 9.55], [1.41, 2.45, 9.55], [3.58, 2.07, 10.8], [0.0, 4.14, 10.8], [4.45, 4.71, 12.04], [5.44, -0.0, 12.04], [0.86, 1.5, 12.04], [5.75, 2.45, 12.04], [2.83, 0.0, 12.04], [2.17, 3.76, 12.04], [0.0, 4.14, 13.29], [3.58, 2.07, 13.29], [6.3, 1.5, 14.53], [1.73, 0.0, 14.53], [2.72, 4.71, 14.53], [5.0, 3.76, 14.53], [4.34, -0.0, 14.53], [1.41, 2.45, 14.53], [3.58, 2.07, 15.78], [0.0, 4.14, 15.78], [4.45, 4.71, 17.03], [5.44, -0.0, 17.03], [0.86, 1.5, 17.03], [5.75, 2.45, 17.03], [2.83, 0.0, 17.03], [2.17, 3.76, 17.03], [0.0, 4.14, 18.27], [3.58, 2.07, 18.27], [3.25, 2.59, 28.78], [1.46, 3.63, 25.97], [1.44, 1.55, 23.03], [1.73, 3.68, 20.19], [-0.33, 2.59, 28.78], [5.05, 3.63, 25.97], [5.01, 1.55, 23.0], [4.97, 3.76, 20.28], [1.46, 5.69, 28.78], [3.26, 0.53, 25.97], [-0.31, 4.63, 23.09], [3.11, 0.31, 20.18], [-2.12, 5.69, 28.78], [6.84, 0.53, 25.97], [3.26, 4.75, 23.06], [-0.51, 0.9, 19.65]], "relaxed_positions_A": [[4.45, 4.71, 7.06], [5.44, 0.0, 7.06], [0.86, 1.5, 7.06], [5.75, 2.45, 7.06], [2.83, 0.0, 7.06], [2.17, 3.76, 7.06], [0.0, 4.14, 8.31], [3.58, 2.07, 8.31], [6.3, 1.5, 9.55], [1.73, 0.0, 9.55], [2.72, 4.71, 9.55], [5.0, 3.76, 9.55], [4.34, 0.0, 9.55], [1.41, 2.45, 9.55], [3.58, 2.07, 10.8], [0.0, 4.14, 10.8], [4.45, 4.71, 12.04], [5.44, 0.0, 12.04], [0.86, 1.5, 12.04], [5.75, 2.45, 12.04], [2.83, 0.0, 12.04], [2.17, 3.76, 12.04], [-0.01, 4.13, 13.29], [3.59, 2.07, 13.29], [6.31, 1.49, 14.49], [1.73, -0.0, 14.51], [2.73, 4.72, 14.51], [5.01, 3.74, 14.57], [4.32, -0.01, 14.52], [1.43, 2.46, 14.53], [3.6, 2.04, 15.81], [0.01, 4.12, 15.82], [4.48, 4.66, 17.07], [5.45, -0.03, 16.88], [0.88, 1.48, 16.88], [5.78, 2.4, 17.22], [2.84, -0.01, 17.17], [2.18, 3.74, 17.15], [0.0, 4.12, 18.32], [3.59, 2.06, 18.32], [3.53, 2.29, 29.0], [1.74, 3.33, 26.19], [1.7, 1.27, 23.2], [1.83, 3.36, 20.38], [-0.06, 2.29, 29.0], [5.32, 3.33, 26.19], [5.29, 1.24, 23.18], [5.25, 3.34, 20.42], [1.74, 5.39, 29.0], [3.53, 0.23, 26.19], [-0.05, 4.37, 23.38], [3.39, 0.08, 20.38], [-1.85, 5.39, 29.0], [7.11, 0.23, 26.19], [3.54, 4.46, 23.23], [-0.18, 0.4, 19.57]], "largest_force_eV_per_A": 0.167}, "run_times": ["structure search with the learned potential PET-MAD and D3 (56 atoms): 95 s on 16 vCPUs (Intel Xeon).", "r²SCAN+rVV10 relaxation of a slab in our DFT code, 2 runs (56 atoms): 3,067 to 3,605 s each on 16 vCPUs (AMD EPYC).", "r²SCAN+rVV10 relaxation of a slab in our DFT code, 5 runs (40 to 56 atoms): 276 to 4,026 s each on 16 vCPUs (AMD EPYC, Intel Xeon).", "r²SCAN+rVV10 single point of a slab in our DFT code, 2 runs (56 atoms): 1,237 to 1,565 s each on 60 vCPUs (Intel Xeon).", "r²SCAN+rVV10 single point of a slab in our DFT code, 3 runs (40 atoms): 108 to 262 s each on 16 vCPUs (AMD EPYC, Intel Xeon).", "r²SCAN+rVV10 relaxation of a slab in our DFT code (16 atoms): 53 s on 16 vCPUs (AMD EPYC).", "r²SCAN+rVV10 single point of a slab in our DFT code (16 atoms): 84 s on 16 vCPUs (Intel Xeon).", "a step, with no result: 12,939 s on 16 vCPUs (Intel Xeon)."]}